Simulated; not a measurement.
{"formula": "NaLiOsBr6", "space_group": "P-31c", "property": "electric field gradients and quadrupole couplings", "method": {"name": "r²SCAN+rVV10", "program": "dft", "known_error": "These runs use the DFT code's usual PAW data, as the ground state did."}, "notes": ["The gradients are for atoms at rest. Vzz is the tensor's principal value of largest size. A coupling is the size of eQVzz/h, for the isotope's tabulated quadrupole moment Q (Stone, IAEA, INDC(NDS)-0833, 2021).", "Spin–orbit coupling is left out, which can move the gradients at and beside Os. In our tests it moved some heavy elements' by next to nothing, and Bi's in Bi₂Se₃ by over half.", "We haven't compared a gradient at Os with measurement, so the known error doesn't cover it.", "The gradient at Os depends on how its open d shell is filled, which spin–orbit coupling, left out here, can change. In our tests on four salts of Fe with nearly degenerate d orbitals, the splittings were mostly 1.6 to 3 times too large.", "The remaining notes are on the crystal's structure and ground state.", "Without a U, the gap in r²SCAN+rVV10 of a compound with moments on an open d shell can be several times too narrow.", "The magnetic orders were compared without spin–orbit coupling, which is strong on Os, and can change which is lowest.", "r²SCAN+rVV10 can choose the wrong magnetic order, or give one to a crystal that really has none."], "caution": "The crystal's structure or ground state is in some doubt; see the notes after the results.", "values": {"sites": {"Na": {"Vzz_1e21_V_per_m2": -0.22, "asymmetry": 0.46, "isotope": "23Na", "quadrupole_coupling_size_MHz": 0.552, "highest_NQR_line_MHz": 0.286}, "Li": {"Vzz_1e21_V_per_m2": 0.012, "asymmetry": 0.29, "isotope": "7Li", "quadrupole_coupling_size_MHz": 0.012, "highest_NQR_line_MHz": 0.006}, "Os": {"Vzz_1e21_V_per_m2": 35.4, "asymmetry": 0.07, "Vzz_axis": "at 38° to its shortest bond (to Br)", "isotope": "189Os", "quadrupole_coupling_size_MHz": 737, "highest_NQR_line_MHz": 369}, "Br": {"Vzz_1e21_V_per_m2": 38.2, "asymmetry": 0.35, "isotope": "79Br", "quadrupole_coupling_size_MHz": 285, "highest_NQR_line_MHz": 145}}}, "structure": {"cell": {"a": 6.665, "c": 12.398}, "sites": [["Na", "2b", 0, 0, 0], ["Li", "2c", "1/3", "2/3", 0.25], ["Os", "2d", "2/3", "1/3", 0.25], ["Br", "12i", 0.0206, 0.3695, 0.6339]], "relaxed_in": "r²SCAN+rVV10", "starting_structure": "a calculated one from the Alexandria database"}, "ground_state": {"method": "r²SCAN+rVV10", "program": "dft", "energy_above_hull_meV_per_atom": 32, "magnetic_order": "antiferromagnetic"}, "notes_on_the_results": {"notes": ["By Löwdin's projections in the DFT code, Os's d orbitals hold 6.51 electrons, and dxy + dx²−y² − (dxz + dyz)/2 − dz² is +0.58, with z along the axis of Vzz. These counts move charge from anions to cations, so they compare only between sites with like neighbours, and to about 0.03 electron. A positive imbalance makes Vzz more positive, but uneven p orbitals, which aren't counted, often outweigh it.", "The gradients are those of the magnetic state, whose order, uneven filling of the orbitals or slight distortion can give a site a gradient or an asymmetry that the structure's symmetry forbids. Where it makes a site's atoms differ, the largest is given. Vzz runs from +36.4 to +38.2 at Br. An NQR line leaves out the hyperfine field of that order, which would split it.", "The remaining notes are on the crystal's structure and ground state.", "In its magnetic order, a distortion strains the crystal by up to 0.3% and shifts atoms by up to 0.02 Å, which is averaged out in the structure that is given.", "The ground state's band edges weren't searched for again with spin–orbit coupling, so its gap with that may be too wide.", "By the formula's charges, its Os has four 5d electrons, and in an octahedron spin–orbit coupling usually leaves such an ion with no moment (J = 0). So the real crystal may well have no moments on Os, and no order of them. In our tests K₂OsBr₆ and Ba₂YIrO₆ kept their moments even with the coupling, though both are really non-magnetic (Warzanowski et al., doi:10.1103/PhysRevB.108.125120, 2023; and Hammerath et al., arXiv:1707.06027, 2017)."]}, "run_times": {"this_property": ["r²SCAN+rVV10 single point with electric field gradients (36 atoms, 54 k-points, spin-polarised): 2.5 min on 16 vCPUs (Intel Xeon).", "r²SCAN+rVV10 single point (36 atoms, 54 k-points, spin-polarised): 3.0 min on 16 vCPUs (Intel Xeon).", "Together these used 89 vCPU-minutes."]}}